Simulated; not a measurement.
{"material": "TiGa₃ on 4H-SiC(000-1)", "family": "contacts to silicon carbide", "design": {"semiconductor": "4H-SiC", "face": "(000-1)", "contact": "TiGa3"}, "name": "TiGa₃ on 4H-SiC(000-1)", "semiconductor": "4H-SiC", "semiconductor_face": "(000-1)", "contact": "TiGa3", "contact_structure": "relaxed from COD 1533859", "contact_space_group": "I4/mmm", "spin": "none, so any magnetic order is left out", "terminating_element": null, "segregated_element": null, "method": "Periodic cells of alternating semiconductor and contact, each with two interfaces and its own orientation of the contact, which takes the strain. The learned potential PET-MAD chose each cell's endings and arrangement. Our DFT code then relaxed all but the semiconductor's middle in r²SCAN (PAW, 480 eV). A barrier joins r²SCAN's Fermi level to the bulk's HSE06 band edges through the electrostatic potential in that middle, with spin–orbit coupling in the valence edge. It is the named face's, and the interface energy is the mean of that face's and the opposite one's. The interface energy is against the bulk semiconductor and the strained contact, whose strain energy is the learned potential's, at the chemical potentials given, which are in the middle of any range that is left free, and against the pure element for any added atoms. That with no reservoir has each cell at the potentials that favour it least, of those that the two crystals allow. A relaxation has settled once its forces are under 0.12 eV/Å and the next step promises under 0.03 eV, or once they are under 0.35 eV/Å and two steps have gained under 0.03 eV.", "check_against_measurements": {"summary": "This method failed its comparison with measurements on such contacts. Against 8 published barriers of cleanly laid or reacted contacts on bare 6H-SiC, it was 0.39 eV off (root mean square), and 0.18 eV too high on average. Seven more, on oxygen-covered 3C-SiC, were 0.71 eV too low. Over all 15, the difference between two contacts was 0.51 eV off, which is worse than the 0.41 eV of predicting none, and had the right sign in only 12 of 23 pairs that differ by 0.2 eV or more. Most compounds, and interface energies, are unchecked. The calculated gaps are 0.11 to 0.14 eV under the measured ones in Hara's thesis (Kyoto University). So these values are this method's, and aren't known to be a real contact's.", "properties": {}}, "notes": ["on this polar face the barrier is rough, as the potential's slope in the semiconductor's middle is followed in a straight line to the face", "every interface is clean and at 0 K; the search lets the outer 3 to 4 Å of each crystal mix, which for a reactive metal can take up most or all of the contact, as that may be only 11 Å thick", "the search is short and can miss the lowest arrangement, and the barriers have no image lowering or band bending", "the k-mesh is shifted to leave out the zone's centre, so states at a band's very edge aren't sampled; a negative barrier means that the Fermi level lies in the band, and its size is rough", "VASP supplied the band edges' small steps from the k-mesh to the true extrema, and the spin–orbit shift", "the search could add or remove outer atoms, so the element that meets the contact needn't be the one that usually ends this face"], "electron_barrier_eV": 1.32, "hole_barrier_eV": 1.81, "hse06_band_gap_eV": 3.14, "interface_energy_J_per_m2": 1.5, "interface_energy_with_no_reservoir_J_per_m2": 2.09, "values_are": "means over the cells", "cells_without_a_result": 0, "barrier_standard_error_eV": 0.74, "barrier_standard_error_is": "from these cells' scatter", "chemical_potentials_against_the_elements_eV": {"Si": -0.36, "C": -0.36, "Ti": -0.8, "Ga": -0.27}, "cells": [{"contact_face": "(001)", "contact_strains_percent": [0.1, -3.6], "area_angstrom2": 41.0, "formula": "C45Ga31Si45Ti9", "electron_barrier_eV": 2.06, "hole_barrier_eV": 1.07, "interface_energy_J_per_m2": 1.43, "rough_electron_barrier_at_the_opposite_face_eV": 1.55, "k_mesh": [6, 4, 1], "largest_force_eV_per_angstrom": 0.049, "relaxation_settled": true, "thickest_mixed_layer_angstrom": 0.0, "contact_atoms": 40, "contact_atoms_over_3.6_angstrom_from_the_semiconductors": 30, "structure_from_the_learned_potential": {"lattice_angstrom": [[4.614, 2.664, 0.0], [-6.152, 5.327, 0.0], [3.201, -2.244, 38.237]], "species": ["Ti", "Ga", "Ga", "Ti", "Ti", "Ga", "Ga", "Ga", "Ga", "Ga", "Ga", "Si", "Si", "Si", "Si", "Si", "C", "C", "C", "C", "C", "Si", "Si", "Si", "Si", "Si", "C", "C", "C", "C", "C", "Si", "Si", "Si", "Si", "Si", "C", "C", "C", "C", "C", "Si", "Si", "Si", "Si", "Si", "C", "C", "C", "C", "C", "Si", "Si", "Si", "Si", "Si", "C", "C", "C", "C", "C", "Si", "Si", "Si", "Si", "Si", "C", "C", "C", "C", "C", "Si", "Si", "Si", "Si", "Si", "C", "C", "C", "C", "C", "Si", "Si", "Si", "Si", "Si", "C", "C", "C", "C", "C", "Si", "Si", "Si", "Si", "Si", "C", "C", "C", "C", "C", "Ga", "Ga", "Ga", "Ga", "Ga", "Ti", "Ti", "Ti", "Ga", "Ga", "Ga", "Ga", "Ga", "Ga", "Ga", "Ga", "Ga", "Ti", "Ti", "Ti", "Ga", "Ga", "Ga", "Ga", "Ga", "Ga", "Ga", "Ga", "Ga"], "cartesian_positions_angstrom": [[-4.317, 4.618, -15.036], [-2.863, 2.539, -14.772], [0.763, 1.594, -14.79], [3.052, 2.986, -15.022], [-0.514, 3.829, -15.02], [-1.988, 5.968, -14.827], [-1.589, 7.828, -12.85], [-0.177, 5.378, -12.847], [1.551, 3.111, -12.824], [-1.147, 2.461, -12.82], [-3.269, 5.205, -12.784], [1.532, 2.698, -10.396], [-1.516, 2.647, -10.394], [-1.538, 7.982, -10.393], [-0.011, 5.336, -10.392], [-3.066, 5.335, -10.378], [1.534, 0.904, -9.788], [-3.067, 3.543, -9.784], [-0.004, 3.565, -9.758], [3.084, 3.546, -9.758], [-1.539, 6.218, -9.748], [-4.614, 6.223, -7.878], [-0.002, 3.557, -7.867], [-3.072, 3.552, -7.876], [3.077, 3.552, -7.867], [-1.538, 6.219, -7.862], [-4.61, 4.444, -7.262], [0.001, 1.779, -7.255], [1.538, 4.443, -7.255], [-3.078, 7.105, -7.251], [-1.54, 4.442, -7.251], [0.002, 1.777, -5.353], [-4.611, 4.442, -5.356], [-3.076, 7.104, -5.352], [1.539, 4.442, -5.353], [-1.539, 4.44, -5.352], [1.538, 0.889, -4.723], [-3.076, 3.553, -4.723], [-1.536, 6.216, -4.725], [3.076, 3.553, -4.725], [0.0, 3.553, -4.724], [1.538, 0.888, -2.832], [-3.076, 3.552, -2.832], [-1.538, 6.215, -2.832], [3.076, 3.552, -2.832], [0.0, 3.552, -2.832], [-3.076, 5.327, -2.209], [-1.538, 2.664, -2.209], [0.0, 5.327, -2.209], [0.0, 0.0, -2.209], [1.538, 2.664, -2.209], [-3.076, 5.327, -0.315], [-1.538, 2.664, -0.315], [0.0, 5.327, -0.315], [0.0, 0.0, -0.315], [1.538, 2.664, -0.315], [1.538, 0.888, 0.315], [-3.076, 3.552, 0.315], [-1.538, 6.215, 0.315], [3.076, 3.552, 0.315], [0.0, 3.552, 0.315], [1.538, 0.888, 2.203], [-3.076, 3.552, 2.203], [-1.538, 6.215, 2.203], [3.076, 3.552, 2.203], [0.0, 3.552, 2.203], [0.0, 1.776, 2.826], [-4.614, 4.44, 2.826], [-3.076, 7.103, 2.826], [1.538, 4.44, 2.826], [-1.538, 4.44, 2.826], [-0.002, 1.774, 4.725], [-4.614, 4.438, 4.725], [-3.078, 7.101, 4.724], [1.537, 4.439, 4.724], [-1.539, 4.439, 4.724], [1.536, 0.886, 5.356], [-3.076, 3.55, 5.355], [-1.539, 6.214, 5.353], [3.073, 3.549, 5.354], [-0.002, 3.55, 5.354], [-1.539, 6.212, 7.245], [3.074, 3.548, 7.246], [-3.076, 3.548, 7.247], [-0.002, 3.551, 7.247], [-4.614, 6.213, 7.251], [4.611, 2.66, 7.863], [-1.537, 2.659, 7.868], [-0.002, 5.328, 7.869], [-3.074, 5.321, 7.872], [1.534, 2.664, 7.874], [4.608, 2.659, 9.76], [-1.535, 2.658, 9.767], [-0.002, 5.332, 9.77], [-3.065, 5.312, 9.776], [1.533, 2.674, 9.777], [-4.617, 6.208, 10.342], [-1.541, 6.219, 10.374], [3.078, 3.546, 10.372], [-3.068, 3.535, 10.384], [-0.006, 3.563, 10.381], [-4.415, 6.303, 12.284], [-0.258, 3.674, 12.376], [-3.076, 3.256, 12.387], [-1.537, 6.311, 12.397], [3.125, 3.508, 12.396], [2.749, 1.638, 14.48], [0.0, 5.943, 14.511], [-1.077, 2.428, 14.504], [0.418, 0.301, 14.407], [1.273, 3.718, 14.573], [-2.322, 4.66, 14.562], [-0.507, 4.206, 16.691], [-4.047, 5.126, 16.67], [3.145, 3.352, 16.685], [-1.727, 6.469, 16.681], [0.824, 2.005, 16.675], [-2.815, 2.874, 16.69], [-2.261, 4.674, 18.859], [0.32, 0.243, 18.852], [1.312, 3.778, 18.863], [0.045, 6.006, 18.926], [2.623, 1.572, 18.916], [-0.987, 2.448, 18.928], [-2.797, 2.889, 21.058], [-1.696, 6.487, 21.086], [0.791, 1.997, 21.103], [-4.001, 5.151, 21.083], [3.095, 3.328, 21.06], [-0.491, 4.222, 21.104]]}, "structure_relaxed_in_r2scan": {"lattice_angstrom": [[4.614, 2.664, 0.0], [-6.152, 5.327, 0.0], [3.234, -2.215, 38.306]], "species": ["Ti", "Ga", "Ga", "Ti", "Ti", "Ga", "Ga", "Ga", "Ga", "Ga", "Ga", "Si", "Si", "Si", "Si", "Si", "C", "C", "C", "C", "C", "Si", "Si", "Si", "Si", "Si", "C", "C", "C", "C", "C", "Si", "Si", "Si", "Si", "Si", "C", "C", "C", "C", "C", "Si", "Si", "Si", "Si", "Si", "C", "C", "C", "C", "C", "Si", "Si", "Si", "Si", "Si", "C", "C", "C", "C", "C", "Si", "Si", "Si", "Si", "Si", "C", "C", "C", "C", "C", "Si", "Si", "Si", "Si", "Si", "C", "C", "C", "C", "C", "Si", "Si", "Si", "Si", "Si", "C", "C", "C", "C", "C", "Si", "Si", "Si", "Si", "Si", "C", "C", "C", "C", "C", "Ga", "Ga", "Ga", "Ga", "Ga", "Ti", "Ti", "Ti", "Ga", "Ga", "Ga", "Ga", "Ga", "Ga", "Ga", "Ga", "Ga", "Ti", "Ti", "Ti", "Ga", "Ga", "Ga", "Ga", "Ga", "Ga", "Ga", "Ga", "Ga"], "cartesian_positions_angstrom": [[-4.343, 4.587, -15.058], [-2.846, 2.527, -14.856], [0.766, 1.581, -14.843], [3.057, 2.964, -15.039], [-0.5, 3.814, -15.049], [-2.01, 5.928, -14.879], [-1.59, 7.8, -12.846], [-0.158, 5.353, -12.852], [1.589, 3.088, -12.826], [-1.153, 2.506, -12.827], [-3.337, 5.19, -12.78], [1.53, 2.686, -10.395], [-1.52, 2.643, -10.394], [-1.538, 7.978, -10.404], [-0.008, 5.33, -10.407], [-3.07, 5.33, -10.381], [1.534, 0.898, -9.781], [-3.067, 3.541, -9.783], [-0.003, 3.559, -9.754], [3.081, 3.542, -9.755], [-1.54, 6.211, -9.752], [-4.616, 6.22, -7.877], [-0.002, 3.555, -7.867], [-3.072, 3.546, -7.878], [3.078, 3.548, -7.868], [-1.539, 6.213, -7.867], [-4.611, 4.44, -7.258], [0.0, 1.777, -7.249], [1.54, 4.438, -7.249], [-3.077, 7.102, -7.247], [-1.54, 4.438, -7.246], [0.0, 1.776, -5.352], [-4.612, 4.44, -5.355], [-3.077, 7.102, -5.352], [1.539, 4.439, -5.352], [-1.539, 4.439, -5.351], [1.537, 0.888, -4.723], [-3.076, 3.551, -4.723], [-1.537, 6.216, -4.725], [3.076, 3.551, -4.723], [0.0, 3.551, -4.723], [1.538, 0.888, -2.832], [-3.076, 3.552, -2.832], [-1.538, 6.215, -2.832], [3.076, 3.552, -2.832], [0.0, 3.552, -2.832], [-3.076, 5.327, -2.209], [-1.538, 2.664, -2.209], [0.0, 5.327, -2.209], [0.0, 0.0, -2.209], [1.538, 2.664, -2.209], [-3.076, 5.327, -0.315], [-1.538, 2.664, -0.315], [0.0, 5.327, -0.315], [0.0, 0.0, -0.315], [1.538, 2.664, -0.315], [1.538, 0.888, 0.315], [-3.076, 3.552, 0.315], [-1.538, 6.215, 0.315], [3.076, 3.552, 0.315], [0.0, 3.552, 0.315], [1.538, 0.888, 2.203], [-3.076, 3.552, 2.203], [-1.538, 6.215, 2.203], [3.076, 3.552, 2.203], [0.0, 3.552, 2.203], [0.0, 1.776, 2.826], [-4.614, 4.44, 2.826], [-3.076, 7.103, 2.826], [1.538, 4.44, 2.826], [-1.538, 4.44, 2.826], [-0.001, 1.774, 4.723], [-4.614, 4.441, 4.723], [-3.078, 7.103, 4.722], [1.536, 4.44, 4.722], [-1.54, 4.44, 4.722], [1.537, 0.889, 5.356], [-3.077, 3.551, 5.351], [-1.54, 6.216, 5.35], [3.073, 3.55, 5.35], [-0.002, 3.55, 5.35], [-1.541, 6.216, 7.241], [3.073, 3.55, 7.241], [-3.077, 3.55, 7.242], [-0.002, 3.553, 7.241], [-4.614, 6.215, 7.25], [4.611, 2.665, 7.862], [-1.538, 2.661, 7.856], [-0.004, 5.331, 7.858], [-3.075, 5.323, 7.87], [1.533, 2.667, 7.87], [4.606, 2.662, 9.762], [-1.539, 2.658, 9.753], [-0.005, 5.334, 9.756], [-3.068, 5.319, 9.776], [1.534, 2.673, 9.776], [-4.619, 6.211, 10.356], [-1.54, 6.222, 10.372], [3.076, 3.551, 10.371], [-3.07, 3.536, 10.372], [-0.012, 3.566, 10.367], [-4.358, 6.339, 12.294], [-0.301, 3.614, 12.338], [-3.155, 3.247, 12.348], [-1.484, 6.37, 12.371], [3.181, 3.539, 12.376], [2.801, 1.667, 14.506], [0.027, 5.969, 14.507], [-1.044, 2.435, 14.511], [0.463, 0.327, 14.409], [1.304, 3.734, 14.4], [-2.285, 4.676, 14.384], [-0.482, 4.212, 16.696], [-3.992, 5.147, 16.697], [3.165, 3.366, 16.718], [-1.69, 6.474, 16.717], [0.866, 2.032, 16.699], [-2.791, 2.89, 16.7], [-2.23, 4.685, 18.886], [0.339, 0.251, 18.888], [1.353, 3.79, 18.884], [0.077, 6.016, 18.915], [2.648, 1.577, 18.923], [-0.956, 2.462, 18.898], [-2.769, 2.897, 21.078], [-1.666, 6.482, 21.102], [0.822, 2.008, 21.096], [-3.974, 5.16, 21.102], [3.135, 3.335, 21.077], [-0.462, 4.223, 21.097]]}}, {"contact_face": "(110)", "contact_strains_percent": [5.7, 0.2], "area_angstrom2": 24.6, "formula": "C27Ga16Si27Ti9", "electron_barrier_eV": 0.59, "hole_barrier_eV": 2.55, "interface_energy_J_per_m2": 1.58, "rough_electron_barrier_at_the_opposite_face_eV": 1.14, "k_mesh": [6, 6, 1], "largest_force_eV_per_angstrom": 0.091, "relaxation_settled": true, "thickest_mixed_layer_angstrom": 0.0, "contact_atoms": 25, "contact_atoms_over_3.6_angstrom_from_the_semiconductors": 18, "structure_from_the_learned_potential": {"lattice_angstrom": [[4.614, 2.664, 0.0], [-4.614, 2.664, 0.0], [-0.414, 1.906, 39.342]], "species": ["Ga", "Ti", "Ga", "Ga", "Ti", "Ga", "Ti", "Si", "Si", "Si", "C", "C", "C", "Si", "Si", "Si", "C", "C", "C", "Si", "Si", "Si", "C", "C", "C", "Si", "Si", "Si", "C", "C", "C", "Si", "Si", "Si", "C", "C", "C", "Si", "Si", "Si", "C", "C", "C", "Si", "Si", "Si", "C", "C", "C", "Si", "Si", "Si", "C", "C", "C", "Si", "Si", "Si", "C", "C", "C", "Ti", "Ti", "Ti", "Ga", "Ga", "Ga", "Ga", "Ti", "Ga", "Ga", "Ti", "Ga", "Ga", "Ga", "Ti", "Ga", "Ga", "Ga"], "cartesian_positions_angstrom": [[1.537, 0.969, -15.468], [-0.781, 2.278, -15.43], [3.858, 2.327, -14.371], [1.569, 3.635, -14.311], [1.431, 0.985, -12.696], [-0.377, 3.134, -12.693], [3.098, 3.525, -12.18], [-4.56, 2.649, -10.413], [1.496, 2.63, -10.402], [-1.544, 2.707, -10.367], [3.075, 3.55, -9.818], [-3.077, 3.554, -9.731], [0.006, 3.558, -9.737], [-1.538, 0.888, -7.9], [0.002, 3.556, -7.857], [-3.076, 3.555, -7.85], [-0.007, 1.775, -7.259], [3.076, 1.784, -7.256], [1.545, 4.439, -7.255], [-0.004, 1.776, -5.354], [1.542, 4.44, -5.352], [-1.537, 4.446, -5.352], [1.537, 0.89, -4.728], [-1.538, 0.89, -4.721], [0.0, 3.553, -4.727], [1.538, 0.888, -2.832], [-1.538, 0.888, -2.832], [0.0, 3.552, -2.832], [-1.538, 2.664, -2.209], [0.0, 0.0, -2.209], [1.538, 2.664, -2.209], [-1.538, 2.664, -0.315], [0.0, 0.0, -0.315], [1.538, 2.664, -0.315], [1.538, 0.888, 0.315], [-1.538, 0.888, 0.315], [0.0, 3.552, 0.315], [1.538, 0.888, 2.203], [-1.538, 0.888, 2.203], [0.0, 3.552, 2.203], [0.0, 1.776, 2.826], [1.538, 4.44, 2.826], [-1.538, 4.44, 2.826], [-0.0, 1.776, 4.716], [1.538, 4.438, 4.716], [-1.539, 4.439, 4.716], [1.537, 0.887, 5.355], [-1.538, 0.887, 5.356], [-0.0, 3.552, 5.356], [-0.001, 3.548, 7.229], [-3.077, 3.55, 7.229], [-1.539, 0.885, 7.229], [-4.614, 2.661, 7.86], [-1.539, 2.66, 7.86], [1.537, 2.662, 7.864], [-4.612, 2.66, 9.735], [-1.534, 2.661, 9.735], [1.535, 2.664, 9.742], [-1.537, 0.884, 10.401], [-3.074, 3.551, 10.402], [-0.002, 3.552, 10.408], [3.07, 1.776, 11.903], [-3.06, 1.804, 11.921], [-0.019, 1.744, 11.926], [0.022, 3.547, 13.867], [1.349, 0.894, 14.115], [-1.659, 1.021, 14.123], [-1.22, 4.209, 15.895], [1.118, 2.853, 16.106], [-1.18, 1.503, 17.017], [-3.477, 2.857, 17.043], [-1.19, 4.189, 18.55], [1.142, 2.887, 18.654], [-3.502, 2.868, 19.774], [-1.189, 1.532, 19.757], [1.111, 2.849, 21.233], [-1.184, 4.195, 21.236], [-1.2, 1.514, 22.411], [-3.499, 2.858, 22.439]]}, "structure_relaxed_in_r2scan": {"lattice_angstrom": [[4.614, 2.664, 0.0], [-4.614, 2.664, 0.0], [-0.331, 1.872, 39.354]], "species": ["Ga", "Ti", "Ga", "Ga", "Ti", "Ga", "Ti", "Si", "Si", "Si", "C", "C", "C", "Si", "Si", "Si", "C", "C", "C", "Si", "Si", "Si", "C", "C", "C", "Si", "Si", "Si", "C", "C", "C", "Si", "Si", "Si", "C", "C", "C", "Si", "Si", "Si", "C", "C", "C", "Si", "Si", "Si", "C", "C", "C", "Si", "Si", "Si", "C", "C", "C", "Si", "Si", "Si", "C", "C", "C", "Ti", "Ti", "Ti", "Ga", "Ga", "Ga", "Ga", "Ti", "Ga", "Ga", "Ti", "Ga", "Ga", "Ga", "Ti", "Ga", "Ga", "Ga"], "cartesian_positions_angstrom": [[1.497, 1.006, -15.493], [-0.824, 2.31, -15.407], [3.803, 2.348, -14.393], [1.554, 3.676, -14.317], [1.438, 1.031, -12.767], [-0.375, 3.182, -12.713], [3.094, 3.542, -12.198], [-4.541, 2.638, -10.432], [1.494, 2.6, -10.412], [-1.547, 2.717, -10.375], [3.081, 3.545, -9.837], [-3.07, 3.543, -9.697], [0.011, 3.548, -9.737], [-1.532, 0.882, -7.91], [0.008, 3.549, -7.862], [-3.072, 3.547, -7.837], [-0.004, 1.769, -7.248], [3.083, 1.78, -7.247], [1.551, 4.428, -7.246], [-0.004, 1.771, -5.353], [1.546, 4.432, -5.352], [-1.534, 4.443, -5.352], [1.54, 0.886, -4.724], [-1.536, 0.885, -4.714], [0.002, 3.549, -4.723], [1.538, 0.888, -2.832], [-1.538, 0.888, -2.832], [0.0, 3.552, -2.832], [-1.538, 2.664, -2.209], [0.0, 0.0, -2.209], [1.538, 2.664, -2.209], [-1.538, 2.664, -0.315], [0.0, 0.0, -0.315], [1.538, 2.664, -0.315], [1.538, 0.888, 0.315], [-1.538, 0.888, 0.315], [0.0, 3.552, 0.315], [1.538, 0.888, 2.203], [-1.538, 0.888, 2.203], [0.0, 3.552, 2.203], [0.0, 1.776, 2.826], [1.538, 4.44, 2.826], [-1.538, 4.44, 2.826], [-0.002, 1.777, 4.718], [1.536, 4.441, 4.718], [-1.54, 4.441, 4.718], [1.536, 0.89, 5.355], [-1.541, 0.89, 5.355], [-0.002, 3.553, 5.354], [-0.004, 3.555, 7.238], [-3.081, 3.556, 7.239], [-1.543, 0.891, 7.239], [-4.619, 2.668, 7.861], [-1.543, 2.668, 7.861], [1.532, 2.668, 7.864], [-4.617, 2.67, 9.746], [-1.544, 2.666, 9.746], [1.526, 2.671, 9.752], [-1.546, 0.892, 10.386], [-3.082, 3.559, 10.385], [-0.009, 3.558, 10.389], [3.08, 1.774, 11.852], [-3.071, 1.813, 11.883], [-0.029, 1.752, 11.884], [0.059, 3.521, 13.865], [1.373, 0.928, 14.081], [-1.665, 0.998, 14.094], [-1.205, 4.18, 15.902], [1.131, 2.84, 16.126], [-1.183, 1.484, 17.009], [-3.47, 2.866, 17.057], [-1.223, 4.206, 18.561], [1.102, 2.89, 18.653], [-3.502, 2.862, 19.787], [-1.189, 1.534, 19.768], [1.134, 2.834, 21.217], [-1.176, 4.172, 21.247], [-1.177, 1.504, 22.402], [-3.482, 2.848, 22.446]]}}], "notes_on_the_results": {"notes": ["the search could add or remove atoms at the chemical potentials given, as if from a reservoir, and the interface energy includes what that gained; had the two crystals been their only source, with pure elements left over, the same cells would give 2.09 J/m², or less if those elements reacted in turn"]}, "run_times": ["structure search with the learned potential PET-MAD, 2 runs (79 to 130 atoms): 507 to 673 s each on 16 vCPUs (AMD EPYC).", "r²SCAN relaxation in our DFT code, 2 runs (79 to 130 atoms): 174 to 191 s each on 16 vCPUs (Intel Xeon).", "r²SCAN single point in our DFT code (130 atoms): 765 s on 16 vCPUs (Intel Xeon).", "r²SCAN single point in our DFT code (79 atoms): 64 s on 16 vCPUs (Intel Xeon)."]}